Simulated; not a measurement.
{"subject": "A step of wet etching: the Si–H bond of SiH(SiH₃)(OH)–H, attacked in water by HF₂⁻, with 3 further water molecules", "context": "The cluster is a free molecule that stands for one site of silicon, with no lattice to hold it. The etchant is met in buffered and dilute HF. Clusters and etchants are crossed systematically, so this needn't be a workable etch, and one step's rate isn't a film's etch rate.", "cluster_smiles": "O[SiH:1]([SiH3])[H:2]", "etchant_smiles": "[F-:3].F", "numbered_atoms": "1 is the centre, 2 leaves it, and 3 or an atom like it attacks. Protons on N, O, S and halogens are free to move, so the names are of the starting forms.", "total_charge": -1, "method": {"search": "A learned potential (OrbMol-v2), with a correction for the solvent that we fitted to DFT, searched at random for the complexes, intermediates and saddles, with protons passing directly or by way of the other molecules. It kept only paths on which the named etchant breaks the named bond, though a water may bind the centre too, and which leave the cluster's other bonds whole. So an attack by another of the molecules, on another bond or on a capping group may be faster. Most of that search ran on a quicker network that we taught to copy the potential, which then refined the lowest. All structures are closed shells, so no path by way of radicals, or of the solid's own electrons and holes, was searched.", "structures_and_vibrations": "B3LYP-D4 in PySCF, in a C-PCM continuum of water with SMD's radii (but at least 2 Å for metals), then converged the lowest candidates, followed each saddle downhill to both its ends by relaxations in short steps, and gave the vibrations, by differences of its forces. Its basis is def2-SVP on H to F, and def2-TZVP on heavier atoms without the main groups' f functions, with diffuse functions on N, chalcogens and halogens. Every structure, vibration and energy here is from DFT or beyond. ", "energies": "Final energies are single points by PySCF, in the def2-TZVPD basis with density fitting, in SMD's continuum of water at 25 °C, with SMD18's radii for Br and I and at least 2 Å for each metal. Elements past Kr have def2's scalar-relativistic core potentials, and there is no other relativity, no spin–orbit coupling and no counterpoise correction. The second continuum is C-PCM, with 1.2 times the van der Waals radii (1.32 Å for H, and at least 2.4 Å for metals) and no surface tensions. The values in a vacuum are on the same structures. There most ions with two or more negative charges don't bind their last electrons, which only the basis holds in. CCSD(T) is a composite estimate of its basis limit in a vacuum, with ωB97M-V's solvation energy added: Hartree–Fock in quadruple zeta, MP2's correlation extrapolated from triple and quadruple zeta (both by PySCF), and Psi4's DLPNO-CCSD(T) less its local MP2 in triple zeta, with its normal cut-offs, but for a tight one on pairs and looser ones on triples. The bases are jun-cc-pV(n+d)Z for H, B to F and Al to Cl, cc-pwCVnZ for the d block, and aug-cc-pwCVnZ less its highest diffuse shell for the heavier p block, with core potentials from Cu on. The d block's outer cores and the heavier p block's d shells are correlated, and other cores are frozen. On 14 small reactions of ours, the local approximation was 0.014 eV (0.6% of their mean size) from canonical CCSD(T) on average, and at most 0.04 eV (3%), and bound every complex a little too weakly.", "charges_and_bond_orders": "Charges, Wiberg's bond orders (both in intrinsic atomic orbitals) and frontier levels are ωB97M-V's in SMD. Atoms are numbered by their lines in that point's own structure, and angles are in degrees.", "free_energies": "A free energy adds to each method's energy the zero-point and thermal terms of a rigid rotor and harmonic oscillator, with Grimme's free-rotor entropy for soft modes, at 1 mol/L. Each state is the lowest arrangement that was found for it, with no symmetry number or entropy of conformers, so values are for one bond. Changes of conformer and of hydrogen bonds, the moves of protons away from an intermediate's centre or within the reactants' and products' complexes, and a metal's uptake of water are all taken to be fast.", "barriers_and_rates": "The barrier is the largest rise in free energy along the path, from the separate reactants, their complex, or any intermediate that is reached before that rise's top. B3LYP-D4, with estimated thermal terms, judges which minima off the path are so reached. But where such a minimum seemed deep enough to raise the barrier, and its way in lay within about 30 kJ/mol of that top, ωB97M-V at 25 °C settles it for all methods. Every method's barrier is along the path that is lowest by ωB97M-V, which needn't be its own lowest. Rates are Eyring's, with no tunnelling or recrossing. The continuum is that of pure water at 25 °C at every temperature, which is a rough stand-in for a hot or concentrated bath, and its own entropy is counted in the energy. Bringing molecules together costs a gas's entropy here, so a barrier from the separate reactants probably grows too fast with temperature, by roughly 15 kJ/mol in 100 K, and these rates give no reliable activation energy."}, "known_errors": "These calculations missed their check against measurements, in every method. On 31 measured rates of molecules in water, ωB97M-V's barriers are 13 kJ/mol (17%) off on average, which is over a hundredfold in rate. It orders 49 of 53 clearly different pairs of molecules' rates rightly, but its differences are about as far off as the measured ones are large. Against 19 etch rates of Si, Ge and their compounds, each taken as one site's barrier, it's 27 kJ/mol (30%) off, and orders only 16 of 21 clear pairs rightly, so it doesn't predict selectivities. Its 22 activation energies are 30 kJ/mol (51%) too low on average. No molecule tested an oxidation, fluoride's attack on Si, or any bond of Si or Ge but Si–O, and nothing tested HfO₂, ZrO₂, a low-k film or any III–V compound but AlN. For Si–Si and Si–H bonds, ωB97M-V's barriers are 4 kJ/mol (5%) off on average against five etch rates of silicon, in baths with no oxidant. In our own tests, three new searches in place of the one, with an earlier and less thorough way of following them up, moved 102 barriers by 4 kJ/mol (6%) on average, 13 of them by over 10, and by at most 26. Converging and vibrating the structures again in a triple-zeta basis on every atom moved 21 smaller cases' barriers by 1.2 kJ/mol (1.4%) on average, and by at most 4. The forces leave out the grid's response. Adding it, on a finer grid, moved 34 structures' free energies by 0.3 kJ/mol on average (0.4% of a typical barrier), and by at most 3.", "separate_reactants": {"about": "The zero of every level is the cluster alone at 1 mol/L, and the etchant together with its waters at 1 mol/L, each in the continuum. The etchant's waters are arranged as in a further search, for forms with fewer hydrogen bonds, whose softer vibrations lower the free energy. ", "cluster": {"centre": "Si2", "centre's_charge": 0.87, "centre's_neighbours": [{"atoms": "Si2–H5", "group": "H, which leaves", "length_ang": 1.489, "bond_order": 0.91, "charge": -0.18}, {"atoms": "Si2–O1", "group": "OH", "length_ang": 1.669, "bond_order": 0.75, "charge": -0.92, "hydrogen_bonds_accepted": 0, "angle_from_the_leaving_atom": 110}, {"atoms": "Si2–Si3", "group": "SiH₃", "length_ang": 2.346, "bond_order": 0.99, "charge": 0.37, "angle_from_the_leaving_atom": 111}, {"atoms": "Si2–H6", "group": "H", "length_ang": 1.489, "bond_order": 0.9, "charge": -0.18, "angle_from_the_leaving_atom": 107}], "highest_filled_eV": -10.13, "lowest_empty_eV": 0.879}, "etchant_with_its_waters": {"molecules": "HF₂⁻ + 3 H₂O", "highest_filled_eV": -11.33, "imaginary_modes_counted_as_real_per_cm": ["52i"]}}, "mechanism": "associative: the centre takes a new group, and the bond breaks afterwards", "lowest_path_found": [{"point": "the reactants' complex", "molecules": "Si₂H₆O + HF₂⁻ + 3 H₂O", "free_energy_at_25_C_kJ_per_mol": {"ωB97M-V": 29.5, "PBE0-D3(BJ)": 25.1, "r²SCAN-D4": 19.7, "LC-ωPBE-D3(BJ)": 33.7, "CCSD(T)": 34.3, "ωB97M-V in C-PCM": 25.9}, "energy_without_thermal_terms_by_ωB97M-V_kJ_per_mol": -38.9, "centre": "Si2", "centre's_charge": 0.87, "centre's_neighbours": [{"atoms": "Si2–H4", "group": "H, which leaves", "length_ang": 1.49, "bond_order": 0.91, "charge": -0.17}, {"atoms": "Si2–O1", "group": "OH", "length_ang": 1.664, "bond_order": 0.75, "charge": -0.91, "hydrogen_bonds_accepted": 1, "angle_from_the_leaving_atom": 110}, {"atoms": "Si2–Si3", "group": "SiH₃", "length_ang": 2.353, "bond_order": 0.96, "charge": 0.33, "angle_from_the_leaving_atom": 109}, {"atoms": "Si2–H11", "group": "H", "length_ang": 1.484, "bond_order": 0.93, "charge": -0.16, "angle_from_the_leaving_atom": 108}]}, {"point": "saddle 1", "what": "Between the two ends of its descents, Si2–F6 forms.", "unstable_mode_per_cm": "92i", "that_mode_mostly_changes": ["Si2–F6"], "free_energy_at_25_C_kJ_per_mol": {"ωB97M-V": 64.1, "PBE0-D3(BJ)": 64.5, "r²SCAN-D4": 54.5, "LC-ωPBE-D3(BJ)": 70.8, "CCSD(T)": 73.8, "ωB97M-V in C-PCM": 62.0}, "energy_without_thermal_terms_by_ωB97M-V_kJ_per_mol": -11.4, "centre": "Si2", "centre's_charge": 0.88, "centre's_neighbours": [{"atoms": "Si2–H4", "group": "H, which leaves", "length_ang": 1.511, "bond_order": 0.86, "charge": -0.23}, {"atoms": "Si2–O1", "group": "OH", "length_ang": 1.696, "bond_order": 0.7, "charge": -0.88, "hydrogen_bonds_accepted": 1, "angle_from_the_leaving_atom": 100}, {"atoms": "Si2–Si3", "group": "SiH₃", "length_ang": 2.339, "bond_order": 0.97, "charge": 0.36, "angle_from_the_leaving_atom": 105}, {"atoms": "Si2–F6", "group": "F", "length_ang": 2.306, "bond_order": 0.14, "charge": -0.67, "hydrogen_bonds_accepted": 2, "angle_from_the_leaving_atom": 180}, {"atoms": "Si2–H11", "group": "H", "length_ang": 1.482, "bond_order": 0.9, "charge": -0.18, "angle_from_the_leaving_atom": 102}]}, {"point": "intermediate 1", "what": "an adduct", "molecules": "Si₂H₆OF⁻ + HF + 3 H₂O", "free_energy_at_25_C_kJ_per_mol": {"ωB97M-V": 38.5, "PBE0-D3(BJ)": 40.3, "r²SCAN-D4": 36.3, "LC-ωPBE-D3(BJ)": 43.1, "CCSD(T)": 45.9, "ωB97M-V in C-PCM": 34.8}, "energy_without_thermal_terms_by_ωB97M-V_kJ_per_mol": -29.2, "centre": "Si2", "centre's_charge": 0.9, "centre's_neighbours": [{"atoms": "Si2–H4", "group": "H, which leaves", "length_ang": 1.486, "bond_order": 0.91, "charge": -0.19}, {"atoms": "Si2–O1", "group": "OH", "length_ang": 1.841, "bond_order": 0.48, "charge": -0.85, "hydrogen_bonds_accepted": 1, "angle_from_the_leaving_atom": 93}, {"atoms": "Si2–Si3", "group": "SiH₃", "length_ang": 2.358, "bond_order": 0.95, "charge": 0.3, "angle_from_the_leaving_atom": 119}, {"atoms": "Si2–F5", "group": "F", "length_ang": 1.866, "bond_order": 0.35, "charge": -0.63, "hydrogen_bonds_accepted": 2, "angle_from_the_leaving_atom": 88}, {"atoms": "Si2–H11", "group": "H", "length_ang": 1.483, "bond_order": 0.91, "charge": -0.18, "angle_from_the_leaving_atom": 121}]}, {"point": "saddle 2", "what": "Between the two ends of its descents, Si2–H4 breaks and H15 moves from F6 to H4.", "unstable_mode_per_cm": "425i", "that_mode_mostly_changes": ["Si2–H4", "H4–H15", "F6–H15"], "free_energy_at_25_C_kJ_per_mol": {"ωB97M-V": 61.9, "PBE0-D3(BJ)": 54.9, "r²SCAN-D4": 41.4, "LC-ωPBE-D3(BJ)": 70.2, "CCSD(T)": 71.3, "ωB97M-V in C-PCM": 54.2}, "energy_without_thermal_terms_by_ωB97M-V_kJ_per_mol": -2.4, "centre": "Si2", "centre's_charge": 1.14, "centre's_neighbours": [{"atoms": "Si2–H4", "group": "H, which leaves", "length_ang": 1.8, "bond_order": 0.39, "charge": -0.32}, {"atoms": "Si2–O1", "group": "OH", "length_ang": 1.676, "bond_order": 0.71, "charge": -0.9, "hydrogen_bonds_accepted": 1, "angle_from_the_leaving_atom": 90}, {"atoms": "Si2–Si3", "group": "SiH₃", "length_ang": 2.341, "bond_order": 0.93, "charge": 0.32, "angle_from_the_leaving_atom": 78}, {"atoms": "Si2–F5", "group": "F", "length_ang": 1.706, "bond_order": 0.47, "charge": -0.66, "hydrogen_bonds_accepted": 0, "angle_from_the_leaving_atom": 177}, {"atoms": "Si2–H11", "group": "H", "length_ang": 1.485, "bond_order": 0.86, "charge": -0.22, "angle_from_the_leaving_atom": 86}], "other_changing_bonds": [{"atoms": "H4–H15", "length_ang": 1.061, "bond_order": 0.35}, {"atoms": "F6–H15", "length_ang": 1.099, "bond_order": 0.45}]}, {"point": "the products' complex", "molecules": "Si₂H₅OF₂⁻ + H₂ + 3 H₂O", "free_energy_at_25_C_kJ_per_mol": {"ωB97M-V": -75.4, "PBE0-D3(BJ)": -59.5, "r²SCAN-D4": -77.2, "LC-ωPBE-D3(BJ)": -62.4, "CCSD(T)": -69.0, "ωB97M-V in C-PCM": -79.1}, "energy_without_thermal_terms_by_ωB97M-V_kJ_per_mol": -132.8, "centre": "Si2", "centre's_charge": 1.32, "centre's_neighbours": [{"atoms": "Si2–H4", "group": "H₂, which leaves", "length_ang": 4.387, "bond_order": 0, "charge": 0.0}, {"atoms": "Si2–O1", "group": "OH", "length_ang": 1.699, "bond_order": 0.67, "charge": -0.88, "hydrogen_bonds_accepted": 1}, {"atoms": "Si2–Si3", "group": "SiH₃", "length_ang": 2.358, "bond_order": 0.9, "charge": 0.26}, {"atoms": "Si2–F5", "group": "F", "length_ang": 1.79, "bond_order": 0.42, "charge": -0.65, "hydrogen_bonds_accepted": 1}, {"atoms": "Si2–F6", "group": "F", "length_ang": 1.743, "bond_order": 0.45, "charge": -0.67, "hydrogen_bonds_accepted": 0}, {"atoms": "Si2–H11", "group": "H", "length_ang": 1.487, "bond_order": 0.85, "charge": -0.23}]}], "barrier": {"at_25_C_kJ_per_mol": {"ωB97M-V": 64.1, "PBE0-D3(BJ)": 64.5, "r²SCAN-D4": 54.5, "LC-ωPBE-D3(BJ)": 70.8, "CCSD(T)": 73.8}, "range_over_the_methods_kJ_per_mol": 19.3, "that_range_as_percent_of_ωB97M-V's_barrier": 30, "by_ωB97M-V_it_runs": "from the separate reactants to saddle 1", "its_parts_by_ωB97M-V_kJ_per_mol": {"energy_in_a_vacuum": -35.8, "the_continuum": 24.4, "zero_point_energy": 14.0, "thermal_enthalpy": -7.6, "minus_T_times_entropy": 69.1}, "the_same_rise_by_the_structures'_B3LYP-D4_kJ_per_mol": 68.7}, "rates": [{"celsius": 25, "barrier_by_ωB97M-V_kJ_per_mol": 64.1, "log10_of_the_rate_per_second_with_1_mol_per_L_of_etchant": {"ωB97M-V": 1.6, "PBE0-D3(BJ)": 1.5, "r²SCAN-D4": 3.2, "LC-ωPBE-D3(BJ)": 0.4, "CCSD(T)": -0.1, "ωB97M-V in C-PCM": 1.9}, "log10_of_the_dilute_rate_constant_from_the_separate_reactants_by_ωB97M-V_L_per_mol_s": 1.6}, {"celsius": 80, "barrier_by_ωB97M-V_kJ_per_mol": 76.2, "log10_of_the_rate_per_second_with_1_mol_per_L_of_etchant": {"ωB97M-V": 1.6, "PBE0-D3(BJ)": 1.5, "r²SCAN-D4": 3.0, "LC-ωPBE-D3(BJ)": 0.6, "CCSD(T)": 0.2, "ωB97M-V in C-PCM": 1.9}}], "net_reaction": {"about": "That bond's reaction with the neutral reagent, between separate molecules in the continuum with no explicit water, each at 1 mol/L but for water, which is pure. Against eight measured equilibria, ωB97M-V's net reactions are 28 kJ/mol (109%) too favourable for the four in which HF replaces a borate's OH, and 6 (47%) off on average for the rest. Against the NBS tables (Wagman et al., J. Phys. Chem. Ref. Data 11, Suppl. 2, 1982), ωB97M-V in SMD hydrates a lone HF 14 kJ/mol (43%) too weakly, and a water 4 kJ/mol (16%) too strongly, which by itself makes the side with HF too high.", "smiles": "F + O[SiH2][SiH3] >> O[SiH](F)[SiH3] + [H][H]", "free_energy_at_25_C_kJ_per_mol": {"ωB97M-V": -113.0, "PBE0-D3(BJ)": -104.0, "r²SCAN-D4": -119.8, "LC-ωPBE-D3(BJ)": -107.6, "CCSD(T)": -111.3, "ωB97M-V in C-PCM": -117.6}, "energy_without_thermal_terms_by_ωB97M-V_kJ_per_mol": -110.6}, "starts_in_the_search": 9590, "series": ["Si(SiH₃)–H, with H or OH on the centre, in which what changes is the number of OH groups on the centre", "SiH(SiH₃)(OH)–H with each etchant"], "structures_ang": {"the separate cluster": ["O 1.200 1.192 0.939", "Si -0.329 0.684 0.506", "Si -0.036 -1.177 -0.893", "H 1.281 1.957 1.530", "H -1.120 0.325 1.715", "H -1.060 1.772 -0.199", "H 0.677 -2.265 -0.173", "H -1.366 -1.682 -1.326", "H 0.752 -0.807 -2.098"], "the reactants' complex": ["O -0.195 -1.362 0.980", "Si -1.405 -0.933 2.038", "Si -2.103 1.295 1.740", "H -0.959 -1.129 3.445", "F 2.041 -0.017 1.132", "F 2.494 1.023 -0.852", "O 2.045 -0.929 -2.673", "O -0.079 1.757 -1.591", "O -0.609 -1.033 -1.788", "H 0.664 -0.865 1.043", "H -2.526 -1.867 1.767", "H -0.952 2.228 1.856", "H -2.738 1.486 0.410", "H -3.099 1.646 2.790", "H 2.274 0.498 0.170", "H 2.304 -0.230 -2.028", "H 2.600 -1.692 -2.452", "H -0.409 0.837 -1.687", "H 0.855 1.624 -1.329", "H 0.305 -1.118 -2.143", "H -0.510 -1.221 -0.829"], "saddle 1": ["O 0.059 1.696 0.393", "Si 0.968 0.957 1.620", "Si -0.031 -0.908 2.619", "H 0.915 2.046 2.666", "F -0.134 -1.005 -3.583", "F 1.069 -0.707 0.026", "O -0.913 -1.430 -1.373", "O -2.356 0.696 -0.488", "O 2.111 0.183 -2.251", "H -0.120 2.632 0.574", "H 2.423 0.869 1.347", "H -1.223 -1.349 1.847", "H -0.502 -0.624 4.007", "H 0.913 -2.054 2.718", "H -0.505 -1.199 -2.610", "H -0.122 -1.201 -0.784", "H -1.572 -0.728 -1.137", "H -2.679 1.290 -1.183", "H -1.513 1.104 -0.173", "H 1.435 -0.151 -2.868", "H 1.778 -0.118 -1.369"], "intermediate 1": ["O -0.994 -1.700 -2.639", "Si 0.148 -0.845 -1.476", "Si -1.519 -0.359 0.120", "H 0.506 0.191 -2.478", "F 1.409 -0.077 -0.335", "F -1.835 -3.885 -2.143", "O 1.460 2.560 0.200", "O 0.963 2.231 2.891", "O 1.632 -0.478 2.388", "H -1.703 -1.148 -3.005", "H 0.929 -2.101 -1.376", "H -1.285 0.919 0.849", "H -2.875 -0.277 -0.495", "H -1.587 -1.435 1.152", "H -1.482 -2.933 -2.356", "H 0.736 2.978 -0.290", "H 1.430 1.612 -0.064", "H 1.082 2.437 1.931", "H 0.009 2.308 3.045", "H 1.588 -0.429 1.412", "H 1.387 0.430 2.670"], "saddle 2": ["O -0.163 -0.788 -0.159", "Si -1.630 -0.035 0.139", "Si -3.172 0.249 -1.599", "H -1.015 1.455 -0.662", "F -2.293 -1.438 0.848", "F 0.627 2.813 -0.316", "O 2.083 0.558 -0.953", "O 3.425 -0.483 1.246", "O 1.251 -2.083 1.780", "H 1.779 1.457 -0.714", "H -1.737 0.797 1.364", "H -4.284 -0.744 -1.678", "H -2.461 0.216 -2.909", "H -3.793 1.599 -1.472", "H -0.220 2.130 -0.466", "H 2.636 0.255 -0.194", "H 0.584 -0.257 -0.532", "H 4.179 -1.047 1.020", "H 2.702 -1.108 1.504", "H 0.847 -1.891 2.640", "H 0.654 -1.657 1.115"], "the products' complex": ["O 1.393 0.681 0.832", "Si 1.684 0.440 -0.825", "Si 0.450 -1.202 -1.984", "H -0.053 3.017 2.272", "F 0.489 1.711 -1.228", "F 2.855 -0.786 -0.420", "O -2.143 1.493 -0.413", "O 0.133 -1.388 2.104", "O -2.277 -1.010 0.834", "H 0.777 1.408 1.014", "H 2.736 1.269 -1.469", "H 0.200 -2.394 -1.122", "H 1.229 -1.701 -3.157", "H -0.873 -0.764 -2.512", "H -0.641 2.834 1.823", "H -1.219 1.584 -0.720", "H 0.665 -0.676 1.671", "H 0.560 -2.216 1.839", "H -1.414 -1.204 1.279", "H -2.378 -1.707 0.168", "H -2.173 0.609 0.017"]}, "run_times": ["search by a learned potential (OrbMol-v2) plus a model of solvation, 2 runs (12 to 21 atoms): 333 to 1,414 s each on 16 vCPUs (AMD EPYC, Intel Xeon).", "convergence of saddles, with the descents to their ends, by B3LYP-D4 in C-PCM water, in PySCF, 2 runs (21 atoms): 318 to 364 s each on 8 vCPUs (AMD EPYC, Intel Xeon).", "relaxation of the lowest candidates by B3LYP-D4 in C-PCM water, in PySCF, 3 runs (21 atoms): 220 to 253 s each on 8 vCPUs (AMD EPYC).", "vibrations by B3LYP-D4 in C-PCM water, in PySCF, 5 runs (21 atoms): 310 to 428 s each on 16 vCPUs (AMD EPYC, Intel Xeon).", "search by a learned potential (OrbMol-v2) plus a model of solvation, 4 runs (2 to 9 atoms): 11 to 238 s each on 4 vCPUs (AMD EPYC).", "relaxation of the lowest candidates by B3LYP-D4 in C-PCM water, in PySCF, 5 runs (2 to 12 atoms): 12 to 105 s each on 4 vCPUs (AMD EPYC).", "vibrations by B3LYP-D4 in C-PCM water, in PySCF, 5 runs (2 to 12 atoms): 4 to 189 s each on 4 vCPUs (AMD EPYC).", "def2-TZVPD single points in PySCF, in four functionals in SMD water, and in ωB97M-V also in C-PCM and a vacuum, 10 runs (2 to 21 atoms): 5 to 432 s each on 4 vCPUs (AMD EPYC, Intel Xeon)."]}